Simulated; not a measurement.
{"material": "amorphous Nd₁O₀.₉₁N₀.₃₉ on 4H-SiC", "family": "amorphous insulators on GaN and silicon carbide", "design": {"channel": "4H-SiC", "host": "Nd", "guest": null, "share": 0.4, "nitrogen": 0.3}, "what": "one cell of amorphous Nd₁O₀.₉₁N₀.₃₉", "formula": "Nd40N16O36", "method": "Quenched from the melt with the learned potential PET-MAD, which also gave the vibrations, and relaxed with its cell in r²SCAN (our DFT code). The gap with vibrations is from one snapshot, so its difference from the gap at rest is noisy. A gap is at Γ. It passes over one filled level for every 20 anions, and up to as many empty ones that are spread over fewer than ten atoms. The optical permittivity is from r²SCAN in VASP.", "check_against_measurements": {"summary": "Barriers for holes were compared with 18 photoemission values from three groups, mostly of simple oxides on GaN. A change of insulator within one group's values was 0.63 eV off, against 1.03 eV for predicting no change, but among the metal oxides alone it was hardly better than predicting no change. Barriers for electrons failed the same check (1.6 eV off, no better than no change), and oxynitrides, the interface's own dipole and the other properties are unchecked.", "properties": {"barrier for holes": {"bar": "missed, with an error in a change of 0.63 eV, where 0.5 was allowed and predicting no change gives 1.03", "least_change_taken_as_resolved": "0.65 eV"}}, "failed": {"barrier for electrons": "an error in a change of 1.63 eV, against a bar of 0.50 and 1.60 for predicting no change"}}, "known_limit": "Against 12 measured cases on GaN and SiC, ten of this method's conduction edges were within about 0.8 eV, as often high as low. MgO's was about 3 eV too low, and that of an oxide of Al and Ti 1.5 eV too high. So a change in the barrier for electrons between insulators was no better than predicting none. Where our DFT code holds a lanthanide's 4f shell in the core, it uses pslibrary's PAW files with an added f projector. That projector was set by agreement with VASP, so a repeat in VASP isn't wholly independent.", "caveats": ["The learned potential treated Nd as La. DFT has Nd with its 4f shell in the core, so the edges leave out any 4f levels.", "By our own rule, a cell is partly crystallised if its cations' strongest Bragg peak is over half a perfect crystal's. Glassy ones have 0.15 to 0.4 of it, and some lie between.", "The hybrid's gaps of these glasses can miss those of real films by about 2 eV either way. Silica's is 9.9 eV against a measured 8.9 (Afanas'ev and Stesmans, 2000), and MgO's barriers on GaN are 2.3 eV for holes and 0.1 for electrons, against a measured 1.2 and 2.8 (Supardan and colleagues, 2019)."], "quench_ps": 13.8, "partly_crystallised": false, "density_g_cm3": 6.074, "optical_permittivity_zz": 4.968, "gap_ev": {"r2scan": 1.683, "hse06": 2.349, "dielectric_dependent_pbe0": 2.736, "dielectric_dependent_pbe0_with_vibrations": 2.45}, "cations": {"Nd": {"anions_around": 5.35, "median_bond_angstrom": 2.394}}, "largest_force_left_ev_angstrom": 0.043, "structure_from_learned_potential": {"lattice_angstrom": [[12.344, 0.0, 0.0], [0.0, 12.344, 0.0], [0.0, 0.0, 12.344]], "sites_fractional": [["Nd", 0.0598, 0.1739, 0.4533], ["O", 0.2004, 0.0588, 0.5247], ["O", 0.6425, 0.5098, 0.5684], ["Nd", 0.1734, 0.1275, 0.7302], ["Nd", 0.9791, 0.8731, 0.6968], ["O", 0.4389, 0.0193, 0.2641], ["Nd", 0.8891, 0.0333, 0.9471], ["N", 0.2866, 0.9802, 0.7763], ["O", 0.1176, 0.5118, 0.4198], ["N", 0.8121, 0.2148, 0.8445], ["Nd", 0.3339, 0.1223, 0.4041], ["Nd", 0.4596, 0.7154, 0.9186], ["Nd", 0.7709, 0.363, 0.4926], ["O", 0.5652, 0.5182, 0.3269], ["Nd", 0.5972, 0.1313, 0.2771], ["Nd", 0.1423, 0.1858, 0.0618], ["N", 0.1174, 0.7162, 0.8902], ["Nd", 0.4205, 0.0403, 0.8765], ["Nd", 0.6836, 0.3269, 0.7737], ["O", 0.0898, 0.2085, 0.2555], ["O", 0.6875, 0.2297, 0.6112], ["Nd", 0.3248, 0.3753, 0.9104], ["N", 0.1251, 0.7762, 0.5958], ["O", 0.736, 0.2359, 0.2125], ["O", 0.3945, 0.886, 0.9797], ["N", 0.3642, 0.5751, 0.0031], ["O", 0.2216, 0.0224, 0.0682], ["Nd", 0.8939, 0.1331, 0.2408], ["Nd", 0.3509, 0.8783, 0.6421], ["Nd", 0.9918, 0.8667, 0.1969], ["Nd", 0.1766, 0.5653, 0.0085], ["Nd", 0.7144, 0.5705, 0.9818], ["N", 0.2547, 0.2974, 0.4253], ["O", 0.9723, 0.9945, 0.3458], ["Nd", 0.683, 0.8426, 0.7238], ["O", 0.2876, 0.1933, 0.8829], ["O", 0.5898, 0.6896, 0.0675], ["Nd", 0.1985, 0.6629, 0.3246], ["Nd", 0.516, 0.8642, 0.3873], ["Nd", 0.1898, 0.6366, 0.7327], ["O", 0.7494, 0.9973, 0.6254], ["O", 0.3273, 0.5038, 0.2914], ["N", 0.8247, 0.9824, 0.1413], ["Nd", 0.8128, 0.92, 0.4562], ["O", 0.1889, 0.8612, 0.2754], ["O", 0.5219, 0.9583, 0.7349], ["N", 0.0396, 0.027, 0.8139], ["O", 0.5017, 0.2154, 0.4191], ["O", 0.8397, 0.4685, 0.0955], ["Nd", 0.4608, 0.5878, 0.1837], ["Nd", 0.9316, 0.7311, 0.9369], ["Nd", 0.1108, 0.9006, 0.4499], ["O", 0.5427, 0.7498, 0.5384], ["O", 0.0104, 0.8926, 0.0124], ["N", 0.8571, 0.7194, 0.1147], ["O", 0.8306, 0.8672, 0.843], ["O", 0.3692, 0.7175, 0.7453], ["Nd", 0.1725, 0.9032, 0.9199], ["Nd", 0.493, 0.6022, 0.6507], ["Nd", 0.3325, 0.9044, 0.1639], ["Nd", 0.8697, 0.1506, 0.6625], ["Nd", 0.1772, 0.3882, 0.2704], ["O", 0.8378, 0.532, 0.4068], ["N", 0.3584, 0.4832, 0.5852], ["N", 0.6285, 0.6535, 0.8023], ["O", 0.8726, 0.5579, 0.8599], ["O", 0.0452, 0.5307, 0.6558], ["N", 0.6502, 0.0126, 0.4061], ["N", 0.1773, 0.4539, 0.8401], ["O", 0.4256, 0.9846, 0.5043], ["N", 0.0125, 0.7306, 0.3449], ["Nd", 0.676, 0.6304, 0.423], ["Nd", 0.7922, 0.3013, 0.0425], ["Nd", 0.9201, 0.5786, 0.2295], ["Nd", 0.1857, 0.4112, 0.5694], ["N", 0.8291, 0.759, 0.5948], ["O", 0.6931, 0.7946, 0.3314], ["O", 0.8829, 0.2158, 0.4579], ["O", 0.6557, 0.3982, 0.9514], ["N", 0.8297, 0.4001, 0.6668], ["O", 0.4031, 0.7488, 0.2627], ["Nd", 0.9797, 0.6364, 0.5077], ["Nd", 0.7102, 0.8311, 0.1483], ["O", 0.0571, 0.2575, 0.6391], ["Nd", 0.4327, 0.4077, 0.4289], ["Nd", 0.5835, 0.0827, 0.5716], ["Nd", 0.7817, 0.5876, 0.6936], ["Nd", 0.9847, 0.4066, 0.781], ["O", 0.9539, 0.1827, 0.0597], ["O", 0.2243, 0.3565, 0.0744], ["O", 0.9732, 0.0012, 0.5647], ["O", 0.1093, 0.5661, 0.1873]]}, "structure_after_r2scan": {"lattice_angstrom": [[12.144, -0.144, -0.09], [-0.144, 12.083, -0.056], [-0.09, -0.056, 12.244]], "sites_fractional": [["Nd", 0.0582, 0.1691, 0.4531], ["O", 0.2024, 0.0578, 0.5277], ["O", 0.638, 0.5076, 0.5719], ["Nd", 0.1862, 0.131, 0.7246], ["Nd", 0.9815, 0.8782, 0.6956], ["O", 0.4342, 0.0242, 0.2644], ["Nd", 0.8892, 0.0348, 0.9454], ["N", 0.2885, 0.9782, 0.7745], ["O", 0.1091, 0.5104, 0.4126], ["N", 0.8071, 0.204, 0.8456], ["Nd", 0.3344, 0.12, 0.4077], ["Nd", 0.4627, 0.7133, 0.9206], ["Nd", 0.7663, 0.3614, 0.4959], ["O", 0.5634, 0.5183, 0.3279], ["Nd", 0.5902, 0.1391, 0.2871], ["Nd", 0.129, 0.1795, 0.0776], ["N", 0.1197, 0.7215, 0.8929], ["Nd", 0.4295, 0.0404, 0.8705], ["Nd", 0.6854, 0.3212, 0.7717], ["O", 0.0791, 0.2041, 0.2574], ["O", 0.6829, 0.2276, 0.61], ["Nd", 0.3266, 0.3769, 0.9267], ["N", 0.1307, 0.782, 0.6026], ["O", 0.7279, 0.2334, 0.205], ["O", 0.4099, 0.8853, 0.9847], ["N", 0.3647, 0.5718, 0.0072], ["O", 0.2374, 0.0344, 0.0561], ["Nd", 0.8825, 0.1321, 0.2395], ["Nd", 0.3452, 0.8745, 0.6404], ["Nd", 0.986, 0.8671, 0.1991], ["Nd", 0.1747, 0.5729, 0.0063], ["Nd", 0.7155, 0.5653, 0.9809], ["N", 0.2485, 0.2942, 0.4227], ["O", 0.9702, 0.9964, 0.3467], ["Nd", 0.6851, 0.8418, 0.723], ["O", 0.3349, 0.2061, 0.8405], ["O", 0.5923, 0.6829, 0.0669], ["Nd", 0.1965, 0.6635, 0.3184], ["Nd", 0.5161, 0.8641, 0.3856], ["Nd", 0.1906, 0.6395, 0.7364], ["O", 0.7549, 0.993, 0.6238], ["O", 0.3242, 0.5063, 0.2921], ["N", 0.8204, 0.9782, 0.138], ["Nd", 0.8137, 0.9189, 0.4554], ["O", 0.1886, 0.8665, 0.2725], ["O", 0.5305, 0.9604, 0.7319], ["N", 0.045, 0.0352, 0.8169], ["O", 0.4984, 0.2211, 0.4275], ["O", 0.8388, 0.4637, 0.094], ["Nd", 0.4601, 0.5915, 0.1863], ["Nd", 0.9342, 0.738, 0.9416], ["Nd", 0.1069, 0.8973, 0.4479], ["O", 0.5426, 0.751, 0.5371], ["O", 0.016, 0.9031, 0.0204], ["N", 0.8591, 0.7169, 0.1181], ["O", 0.8369, 0.8659, 0.8393], ["O", 0.3712, 0.7165, 0.7463], ["Nd", 0.1724, 0.914, 0.9169], ["Nd", 0.4921, 0.6062, 0.6496], ["Nd", 0.3334, 0.9095, 0.1588], ["Nd", 0.8722, 0.1556, 0.6606], ["Nd", 0.1754, 0.3878, 0.2703], ["O", 0.8366, 0.531, 0.4059], ["N", 0.3521, 0.489, 0.5822], ["N", 0.6295, 0.6544, 0.8029], ["O", 0.8756, 0.5608, 0.8635], ["O", 0.0498, 0.5304, 0.655], ["N", 0.6537, 0.0147, 0.4027], ["N", 0.1742, 0.4529, 0.8535], ["O", 0.4238, 0.9785, 0.5032], ["N", 0.012, 0.7342, 0.3515], ["Nd", 0.6776, 0.6293, 0.4294], ["Nd", 0.7825, 0.2969, 0.0398], ["Nd", 0.9186, 0.5744, 0.2306], ["Nd", 0.1792, 0.4132, 0.5613], ["N", 0.8268, 0.7493, 0.5925], ["O", 0.6917, 0.7915, 0.3341], ["O", 0.8788, 0.2154, 0.4552], ["O", 0.6462, 0.3936, 0.9466], ["N", 0.8308, 0.3964, 0.6681], ["O", 0.4034, 0.7545, 0.2588], ["Nd", 0.9786, 0.6346, 0.5079], ["Nd", 0.7088, 0.8222, 0.152], ["O", 0.0589, 0.2565, 0.6374], ["Nd", 0.4286, 0.411, 0.429], ["Nd", 0.5872, 0.0735, 0.5723], ["Nd", 0.7798, 0.5851, 0.6985], ["Nd", 0.9892, 0.4104, 0.7838], ["O", 0.9414, 0.1859, 0.063], ["O", 0.2283, 0.3385, 0.0838], ["O", 0.976, 0.0021, 0.5625], ["O", 0.1045, 0.5649, 0.1835]]}, "run_times": ["r²SCAN and HSE06 on the channel's crystal in our DFT code (8 atoms): 8 s on 16 vCPUs (Intel Xeon).", "melt, quench and vibrations of the glass with PET-MAD, 6 runs (92 atoms): 1,351 to 1,465 s each on 4 vCPUs (AMD EPYC).", "r²SCAN relaxation of the glass in our DFT code, 6 runs (92 atoms): 174 to 1,582 s each on 16 vCPUs (AMD EPYC, Intel Xeon).", "levels of the glass in our DFT code, once with HSE06 and twice with dielectric-dependent PBE0, 6 runs (92 atoms): 245 to 805 s each on 16 vCPUs (AMD EPYC, Intel Xeon).", "melt and quench of the insulator on the channel with PET-MAD, 10 runs (266 atoms): 757 to 1,638 s each on 16 vCPUs (AMD EPYC, Intel Xeon).", "r²SCAN relaxation of the stack in our DFT code, 10 runs (362 atoms): 244 to 1,199 s each on 16 vCPUs (AMD EPYC, Intel Xeon)."]}